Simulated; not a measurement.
{"formula": "Hg4BeSe5", "space_group": "I-4", "property": "point defect", "of": {"defect": "Se on Hg's site"}, "method": {"name": "HSE06 supercell at one k-point, with the atoms held where r²SCAN+rVV10 left them after a search in PBEsol, and corrected for its size", "program": "VASP 6.6.1, with our DFT code for the band gap and the permittivities, and pydefect 0.10.1 for the correction"}, "notes": ["Only the nearest neighbours are listed, so longer bonds may be left out.", "The remaining notes are on the crystal's structure and ground state.", "With spin–orbit coupling a gap in r²SCAN+rVV10 is usually too narrow, so it needn't be nearer the real one than the gap without."], "caution": "Some of these results are doubtful; see the notes after them.", "values": {"host_band_gap_eV": 0.62, "stable_charges": [2, 1, 0], "further_charges_may_be_stable": true, "transition_levels": [{"charges": "+2/+1", "above_valence_band_eV": 0.17, "below_conduction_band_eV": 0.45}, {"charges": "+1/0", "above_valence_band_eV": 0.19, "below_conduction_band_eV": 0.43}]}, "structure": {"cell": {"a": 9.336, "c": 5.957}, "sites": [["Hg", "8g", 0.1011, 0.2874, 0.4983], ["Be", "2a", 0, 0, 0], ["Se", "2c", 0, 0.5, 0.25], ["Se", "8g", 0.0843, 0.8201, 0.789]], "relaxed_in": "r²SCAN+rVV10", "starting_structure": "a calculated one, made by putting other elements into a structure from the Materials Project or the Crystallography Open Database and relaxing it with the learned potential PET-OMat"}, "ground_state": {"method": "r²SCAN+rVV10", "program": "our DFT code", "energy_above_hull_meV_per_atom": 35, "magnetic_order": "none"}, "notes_on_the_results": {"notes": ["Charges from +4 to 0 were calculated, in a supercell of 50 atoms whose images lie 11.1 Å apart. There, at one mean-value k-point, away from Γ, VASP relaxed 18 defect structures with PBEsol, and then, with r²SCAN+rVV10, the best at each charge that the defect held. A relaxation stops, often at its first step in the second functional, once it is predicted to gain under 4 meV more in the first or 8 meV in the second, and that gain is counted. One that runs out of steps may have up to 50 meV left. The size correction (after Kumagai and Oba) uses a static permittivity of 18.8 to 20.0 by axis, from our DFT code's perturbation theory with r²SCAN. That functional gives this crystal a direct gap of only 0.16 eV, so the permittivity is a rough one, from a coarse k-mesh that avoids the points of high symmetry.", "VASP then ran HSE06 on three of the defect's structures and on the perfect cell, with the atoms held. Those are the states that were stable in r²SCAN or might become so, and the hybrid hasn't tested any other charge. The valence-band top is the perfect cell's highest level, moved by r²SCAN's step from its k-point to the true top, and the gap of 0.6 eV is HSE06's by our DFT code. Spin–orbit coupling is left out, and may narrow that gap by up to a few tenths of an eV.", "As the Fermi level rises through the gap, the defect's charge goes from +2 to +1, then 0. (+2/+1) lies 0.17 eV above the valence-band top and 0.45 eV below the conduction-band bottom. (+1/0) lies 0.19 eV above the valence-band top and 0.43 eV below the conduction-band bottom. No negative state was found to be stable in the gap.", "Counting from the valence-band top, the study from r²SCAN+rVV10's energies, in the same gap, has (+2/+1) at 0.15 eV; (+1/0) at 0.19 eV.", "At a charge of +2, it has 4 Se at 2.36 to 2.78 Å, where Hg had 4 Se at 2.65 to 2.69 Å. At a charge of +1, with one unpaired electron and 63% of the atoms' spin on two Se, it has 3 Se at 2.48 to 2.69 Å, where Hg had 4 Se at 2.65 to 2.69 Å (of which 1 Se is now 3.15 Å away), and lies 0.5 Å off the site. At a charge of 0, it has 3 Se at 2.48 to 2.69 Å, where Hg had 4 Se at 2.65 to 2.69 Å (of which 1 Se is now 3.43 Å away), and lies 0.8 Å off the site.", "No run was made at a negative charge, since the search stops where PBEsol shows no level of the defect's own for more electrons, so such a state isn't ruled out. That near the valence-band top, and at so high a charge, (+2/+1) may not lie in the gap at all, given the error of the correction for the cell's size. Not every starting structure settled in the search for a distortion that traps an electron at a charge of +2, so a lower state at a charge of +1 may have been missed.", "The charge +1 is stable by only 0.01 eV, which is within this method's error, so it may not be stable at all.", "The remaining notes are on the crystal's structure and ground state.", "In r²SCAN+rVV10, a gap as narrow as this crystal's is often half the real one, or less."], "on_the_method": {"known_error": "This sort of defect wasn't checked systematically, but donors' levels deeper than 0.1 eV were 0.3 eV from measured ones on average, and anion vacancies' 0.5 eV."}}, "run_times": {"this_property": ["Our DFT code, r²SCAN single point, 2 runs (10 atoms): 8 s (32 k-points) and 15 s (160 k-points) on 4 vCPUs (AMD EPYC).", "Our DFT code, r²SCAN single point with band energies (10 atoms, 96 k-points, bands at 91 k-points): 10 s on 16 vCPUs (AMD EPYC).", "Our DFT code, r²SCAN single point with band energies, 2 runs (10 atoms, 96 k-points, bands at 3 k-points): 10 s each on 4 vCPUs (AMD EPYC).", "Our DFT code, HSE06 single point (10 atoms, 81 k-points): 86 s on 16 vCPUs (Intel Xeon).", "Our DFT code, HSE06 single point with band energies (10 atoms, 81 k-points, bands at 3 k-points): 81 s on 16 vCPUs (AMD EPYC).", "Our DFT code, r²SCAN single point with band energies (10 atoms, 81 k-points, bands at 4 k-points): 15 s on 4 vCPUs (Intel Xeon 6975P-C).", "Our DFT code, r²SCAN DFPT permittivity and Born charges with their ground state (10 atoms, 45 k-points): 12 min on 4 vCPUs (Intel Xeon 6975P-C).", "Our DFT code, r²SCAN DFPT Γ-point phonons with their ground state (10 atoms, 45 k-points): 93 min on 4 vCPUs (AMD EPYC).", "pydefect, finite-size charge corrections, 25 runs: 2 to 3 s each on 4 vCPUs, summing to 61 s.", "Its runs, timed or not, include those on the perfect crystal, and the semilocal search for the defect's structures."]}}